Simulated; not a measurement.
{"formula": "BaC8", "space_group": "Fddd", "property": "plasma frequency and Fermi velocity", "method": {"name": "r²SCAN", "program": "The DFT code and BoltzTraP2 26.3.1", "known_error": "In our tests on 28 metals, its plasma frequencies missed the measured ones by 13% in the median and were mostly too high, most of all in the magnets Fe and FeSn, at 1.7 and 2.6 times the measured."}, "notes": ["BoltzTraP2 interpolated the bands from 485 irreducible k-points. The sums over the Fermi surface are at 300 K, without spin–orbit coupling. The plasma frequency is Drude's, unscreened. All electrons are taken to have one mean free path λ, which isn't calculated. Correlations that make electrons heavier are left out."], "values": {"plasma_frequency_eV": 4.44, "rms_fermi_velocity_1e5_m_per_s": 7.01, "resistivity_times_mean_free_path_1e-16_ohm_m2": 19.0, "lowest_plasma_frequency_eV": 1.44, "highest_plasma_frequency_eV": 5.35, "resistivity_times_mean_free_path_along_best_axis_1e-16_ohm_m2": 13.4, "resistivity_times_mean_free_path_along_worst_axis_1e-16_ohm_m2": 118}, "structure": {"origin_choice": 2, "cell": {"a": 4.969, "b": 8.61, "c": 20.711}, "sites": [["Ba", "8a", 0.125, 0.125, 0.125], ["C", "32h", 0.1247, 0.2918, 0], ["C", "32h", 0.1246, 0.2916, 0.7475]], "relaxed_in": "r²SCAN", "starting_structure": "a calculated one from the Open Quantum Materials Database"}, "ground_state": {"method": "r²SCAN", "program": "dft", "energy_above_hull_meV_per_atom": 0, "magnetic_order": "none"}, "notes_on_the_results": {"notes": ["The plasma frequency is 5.35 eV along b, 5.33 along a and 1.44 along c, with a root mean square of 4.44. On their own k-mesh, these sums have 0.19 states per eV and atom at the Fermi level.", "The resistivity times λ is 13.4 × 10⁻¹⁶ Ω m² along b, 13.4 along a and 118 along c, with a harmonic mean of 19.0."]}, "run_times": {"this_property": ["r²SCAN single point with band energies, 5 runs (18 atoms, 243 k-points): from 10 s (bands at 77 k-points) to 21 s (bands at 485 k-points) on 16 vCPUs (AMD EPYC), summing to 71 s.", "BoltzTraP2, band interpolation and Boltzmann transport, 3 runs (18 atoms, 6 bands): from 4 s (176 irreducible k-points) to 6 s (485 irreducible k-points) on 4 vCPUs (AMD EPYC), summing to 15 s.", "Together these used 20 vCPU-minutes."]}}